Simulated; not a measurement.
{"formula": "Al2TiBr8", "space_group": "Pnnm", "property": "lattice thermal conductivity", "of": {"temperature_K": 600}, "method": {"name": "the phonons' Boltzmann equation with three-phonon, four-phonon and isotope scattering but none by spins, and wave-like tunnelling between branches, on forces from r²SCAN+U+rVV10", "program": "The DFT code, phono3py 4.13 and FourPhonon 1.3, with our own scripts for the force constants", "known_error": "In our tests near 300 K, some in PBEsol, crystals that were too anharmonic for this method or had imaginary modes came out at 0.3 to 4 times the measured value."}, "notes": ["An element's sites are numbered in the order in which the structure lists them.", "Wavevectors q are in the reciprocal axes of the conventional cell.", "The remaining notes are on the crystal's structure and ground state.", "In our tests on five chlorides and bromides, the gap in r²SCAN with a U was up to 1.5 eV too narrow.", "r²SCAN+U+rVV10 can choose the wrong magnetic order, or give one to a crystal that really has none."], "caution": "Some of these results are doubtful; see the notes after them.", "structure": {"cell": {"a": 6.307, "b": 13.264, "c": 8.048}, "sites": [["Al", "4g", 0.3974, 0.1786, 0], ["Ti", "2a", 0, 0, 0], ["Br", "4g", 0.2323, 0.8247, 0], ["Br", "4g", 0.2803, 0.3398, 0], ["Br", "8h", 0.2376, 0.5874, 0.2747]], "relaxed_in": "r²SCAN+U+rVV10 (U = 1.4 eV on Ti)", "starting_structure": "a measured one from the Crystallography Open Database"}, "values": {"conductivity_W_per_m_K": null}, "ground_state": {"method": "r²SCAN+U+rVV10", "program": "dft", "energy_above_hull_meV_per_atom": 0, "magnetic_order": "antiferromagnetic"}, "notes_on_the_results": {"notes": ["The conductivity isn't settled, since at 600 K the calculated widths of its phonons are on average 8.2% of their frequencies, and we trust this perturbation theory only up to 8%. Without four-phonon scattering, whose calculated rates are unsure once they are so high, the mean width would be 4.2%. The fitted force constants give no imaginary phonon.", "Much of the heat would pass by tunnelling between modes, which this method overestimates in a crystal of weakly bound layers, chains or molecules. The solution itself came to 0.38 W/(m K), as a mean over directions. That and the figures below may be far off, and count as no values. In our tests, crystals that were too anharmonic mostly came out at 0.4 to 0.9 times their measured conductivities, but CuI at 4 times. The force constants were fitted to the forces in 32 randomly displaced supercells, with Born charges found by perturbation theory with PBEsol+U, on the crystal as relaxed in that, with a U of 4 eV on Ti.", "By direction, the solution came to 0.65 W/(m K) along a, 0.31 along b and 0.16 along c. The lowest isn't settled, since much of it is tunnelling between modes, which this method overestimates across weakly bound layers or chains. The middle principal value, 0.31, may be too high, since 44% of it is tunnelling between modes, which this method overestimates across weakly bound chains or molecules.", "The forces are those of the antiferromagnetic state that was calculated, at 0 K. Its spins or orbitals then have less symmetry than the crystal, so the fit averages the force constants over their domains, and misses the harmonic forces by 0.5%. Heat that the spins carry is left out, and so is their scattering of phonons. That scattering would lower the lattice's part, above all where the spins are disordered. In our test at 300 K, MnF₂, MnO and MnTe, and NiO and Fe₂O₃ with a U, came out at 0.7 to 1.4 times their measured conductivities, but Cr₂O₃ at 3.4 times.", "The heat capacity is 1.33 MJ/(m³ K). In displacements as large as classical thermal motion's, the cubic forces are 29% of the harmonic ones. The strongest bonds set that figure, which says little of a loosely held atom. Over all the modes, most of which carry little heat, the phonons' widths are on average 8.2% of their frequencies, and would be 4.2% without four-phonon scattering. Four-phonon collisions make 25% of the scattering of those that carry the heat.", "Half of the heat is carried by phonons below 26 cm⁻¹, and nine tenths below 96, in a spectrum that reaches 459 and whose widest gap runs from 245 to 353. Half is carried by free paths of over 4.1 nm, in modes that hold 1.5% of the heat capacity. Half is carried by phonons that are faster than 1.3 km/s, and half by those that live longer than 2.7 ps. These medians follow whichever modes still carry the heat, so more scattering can raise them.", "By frequency, in steps of 20 cm⁻¹ from zero, the shares of the heat are 31, 42, 9, 5, 4, 2, 2, 1, 0 and 0%, with 5% above 200. By branch, counted from the lowest at each wavevector, the first 6 carry 16, 20, 23, 7, 6 and 3%, and the other 60 together 24%.", "These are the 8 modes with the largest shares of the heat on this mesh of 315 wavevectors, each with its number of equivalent wavevectors, its frequency, speed and lifetime, and their joint share: branch 3 at q = (1/9, 0, 0), ×2, 19 cm⁻¹, 3.2 km/s, 12 ps, 4.1%; branch 3 at q = (1/9, 1/5, 0), ×4, 22 cm⁻¹, 3.0 km/s, 6.7 ps, 3.0%; branch 3 at q = (1/9, 0, 1/7), ×4, 21 cm⁻¹, 3.0 km/s, 6.1 ps, 2.9%; branch 3 at q = (1/9, 1/5, 1/7), ×8, 24 cm⁻¹, 2.6 km/s, 4.0 ps, 2.6%; branch 2 at q = (1/9, 1/5, 0), ×4, 13 cm⁻¹, 1.6 km/s, 11 ps, 1.5%; branch 3 at q = (0, 1/5, 0), ×2, 11 cm⁻¹, 2.1 km/s, 13 ps, 1.5%; branch 2 at q = (0, 1/5, 0), ×2, 8 cm⁻¹, 1.6 km/s, 24 ps, 1.5%; branch 2 at q = (1/9, 1/5, 1/7), ×8, 16 cm⁻¹, 1.6 km/s, 6.5 ps, 1.5%. The modes nearest Γ also stand for the longer waves that the mesh misses, so their shares, and those of the lowest frequencies, depend on the mesh. The four-phonon rates are sampled at random, so the lifetime and share of a mode that is scattered mostly that way can be far off.", "It would be 29% higher without four-phonon scattering, the same with one isotope of each element, and 1% lower by relaxation times, which treat every collision as resisting the flow. Tunnelling between modes gives 36% of it, or 0.13 W/(m K), which is left out of the shares of the heat above. Our own correction for the longest sound waves, which phono3py's mesh samples poorly, gives 7% of the conductivity. In grains of 100 nm, whose walls scatter every phonon, it is 0.36 W/(m K), or 95% as much. That includes 0.13 W/(m K) of tunnelling, which was calculated again with the walls' scattering added to the modes' widths. Of the heat in those grains, tunnelling aside, half is carried below 28 cm⁻¹ and nine tenths below 105, and the lowest three branches carry 57%. Tunnelling isn't calculated again for the mean values without four-phonon scattering and with one isotope of each element, but is held at 0.13 W/(m K).", "By the fitted force constants, the lowest optical mode at Γ is 27 cm⁻¹, moving the atoms mostly along c, with 93% of its kinetic energy on Br (37% on Br2 and 30% on Br1); and the lowest mode of the waves that double the cell, at q = (0, 1/2, 1/2), is 15 cm⁻¹, with 85% of its kinetic energy on Br (48% on Br3 and 19% on Br1). Under 40 cm⁻¹ the fit can be off by tens of cm⁻¹, and can hide a weak instability. A mode can be low because its atoms are heavy, so these shares needn't show which atom is held most loosely.", "At 600 K its phonons are strongly damped. Heat then also shifts their frequencies, which is left out, and can change the value by a third or more.", "A separate calculation of its harmonic spectrum, by frozen waves, found no imaginary mode at its own wavevectors.", "The remaining notes are on the crystal's structure and ground state.", "The crystal's relaxation began in space group Pnn2 with 22 atoms in the primitive cell, and ended within 0.03 Å of the higher symmetry of space group Pnnm."]}, "run_times": {"this_property": ["Drawing of randomly displaced supercells: 2 s on 4 vCPUs (AMD EPYC).", "r²SCAN+U+rVV10 single point, 36 runs (spin-polarised): from 74 s (132 atoms, 1 k-point) to 6.2 min (220 atoms, 2 k-points) on 16 vCPUs (AMD EPYC), summing to 97 min.", "PBEsol+U single point, 2 runs (44 atoms, 8 k-points, spin-polarised): 20 to 23 s each on 16 vCPUs (AMD EPYC).", "PBEsol+U search for the lowest filling of the orbitals (44 atoms, 4 k-points, spin-polarised, light settings): 1.9 min on 16 vCPUs (AMD EPYC).", "PBEsol+U relaxation, 3 runs (44 atoms, spin-polarised): from 9 s (8 k-points, 2 steps) to 84 s (8 k-points, 10 steps) on 16 vCPUs (AMD EPYC), summing to 2.1 min.", "PBEsol+U single point with band energies, 2 runs (44 atoms, 36 k-points, spin-polarised): 31 s (bands at 10 k-points) and 69 s (bands at 33 k-points) on 16 vCPUs (AMD EPYC).", "PBEsol+U DFPT permittivity and Born charges with their ground state (44 atoms, 8 k-points, further k-points of its own for the field's response, spin-polarised): 2.9 min on 16 vCPUs (AMD EPYC).", "phono3py and FourPhonon, phonon Boltzmann transport with three-phonon scattering and randomly sampled four-phonon processes, after a fit of force constants to given forces (22 atoms, 315 three-phonon q-points): 3.5 min on 16 vCPUs (Intel Xeon).", "Together these used 29 vCPU-hours."]}}